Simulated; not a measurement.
{"property": "adsorption energy", "adsorbate": "triazole", "adsorbate_name": "1,2,4-triazole", "adsorbate_formula": "C2H3N3", "surface": "TiN(111), with a full layer of NH in the places of the next N", "series": ["Adsorption of aromatic rings on TiN(111), with a full layer of NH in the places of the next N, changing the ring", "Adsorption of triazole on TiN(111), changing how the surface is ended"], "definition": "The energy of the slab with one adsorbate, less those of the relaxed clean slab and the free adsorbate, so that a negative one means binding. It has no zero-point, thermal or spin–orbit term.", "method": "Plane-wave PAW DFT, with a dipole correction and Gaussian smearing of 0.2 eV, extrapolated to none. r²SCAN+rVV10 relaxed the slabs at a cutoff of 570 eV with a shifted 2×2 mesh, and their energies are single points with a shifted 3×3 mesh. rev-vdW-DF2 and vdW-DF2 each relaxed the lowest structure and its references again, with no search of its own (so a looser form may be lower in it) and with the slab scaled to its own lattice, at 510 eV (570 for vdW-DF2). The free adsorbate is in a box, at Γ with 0.01 eV of smearing. The DFT code's cutoffs are the middle of a smooth edge, and its single points have its search for lower electronic states. The slab's runs have no spin.", "slab": "The slab was cut from the bulk crystal, with 7 atomic layers, of which 4 are Ti. The lowest 3 are held at the bulk's places. A held layer of O covers its back. Its cell has 48 Ti, 48 N, 12 H and 12 O, and one adsorbate on one side, which is 1.08 per nm².", "search": "The learned potential PET-MAD with D3 and another learned potential proposed poses from 240 starts and 48 further moves. DFT took a few steps in 10 trials, and went on to relax 4. The search was for the whole molecule, and didn't look for its reactions, whose products may lie much lower. Starts were put in contact, so a barrier may lie between the gas and a structure here.", "known_errors": "This sort of face wasn't checked against measurements. On others r²SCAN+rVV10 mostly bound small adsorbates too strongly, with mean errors of 23% for atoms, radicals and CO on bare metals, 31% for other molecules there and 41% on bare conducting compounds. Against the RPA on its own structures, on Cu, Ru, Mo and TiN, r²SCAN+rVV10 bound molecules more strongly by 0.42 eV on average (44%, in 38 cases), and atoms and radicals by 0.45 eV (12%, in 17). rev-vdW-DF2 did so by 21% and 13%. In 70 random cases, two searches that were at least as thorough as this one differed by over 0.05 eV in five (by up to 1.2 eV, or about 50%), and in a sixth only one of them found a minimum with the molecule whole. So a lower structure is missed in a few per cent or more. In 25 cases, 1.3 to 2 times the area moved the energy by 0.02 eV on average (1%), and 0.19 at most. On ten metallic faces two more held layers moved CO's and O's energies by 0.06 eV on average (2%), and by 0.13 at most.", "notes": ["The full, ordered layer is an idealised ending."], "adsorption_energy_eV": {"r²SCAN+rVV10": -0.55, "rev-vdW-DF2": -0.47, "vdW-DF2": -0.4}, "agreement": "The 3 functionals agree on the sign. They span 0.15 eV, or 27% of r²SCAN+rVV10's value.", "log10_of_the_desorption_rate_per_s": {"about": "Only an estimate, which takes the binding energy for the barrier. Its prefactor of 1e16 per second is assumed, and could be off by two or three powers of ten. Each 0.1 eV of error in the energy is about another, and r²SCAN+rVV10 mostly binds too strongly, so the true rate is probably higher, and may lie outside the range. A reaction may come first.", "150 °C": {"r²SCAN+rVV10": 9, "range_over_the_functionals": [9, 11]}, "300 °C": {"r²SCAN+rVV10": 11, "range_over_the_functionals": [11, 12]}}, "in_r²SCAN+rVV10": {"geometry": {"about": "A bond here is a distance within 0.4 Å of the sum of two covalent radii, or 0.3 Å with H.", "binding": "No atom of it is within bonding distance of the surface. It donates 1 hydrogen bond and accepts 1 hydrogen bond.", "hydrogen_bonds_ang": [{"surface N–H···N": 2.22}, {"adsorbate N–H···N": 2.23}], "height_of_its_lowest_N_over_the_outermost_N_ang": 2.52, "its_most_changed_bonds_free_and_adsorbed_ang": {"N–H": [[1.006, 1.022]], "C–N": [[1.359, 1.355], [1.322, 1.326], [1.318, 1.322], [1.345, 1.341]], "N–N": [[1.35, 1.349]]}, "largest_move_in_the_slab_but_for_H_ang": {"Ti": 0.03}, "shortest_distance_to_its_periodic_images_ang": 7.03}, "parts_of_the_energy_eV": {"straining_the_slab": 0.11, "straining_the_adsorbate": 0.02, "joining_the_two_in_those_shapes": -0.68}, "rVV10's_term_within_the_whole_eV": -0.23, "bader_charges_e": {"net_on_the_adsorbate's_atoms": -0.03, "at_its_closest_bonds_before_and_after": {"surface H (which had bonds to 1 N)": [0.35, 0.4], "adsorbate N (which had bonds to 1 C and 1 N)": [-0.7, -0.73], "adsorbate H (which had bonds to 1 N)": [0.45, 0.51], "surface N (which had bonds to 1 H and 3 Ti)": [-1.45, -1.47]}}, "dipole_of_the_free_adsorbate_debye": 2.85, "work_function_clean_and_covered_eV": [2.49, 3.56], "d_band_centre_of_the_clean_site_from_the_fermi_level_eV": {"Ti": 1.08}, "other_relaxed_structures": [{"binding": "No atom of it is within bonding distance of the surface. It donates 1 hydrogen bond.", "energy_from_the_same_zero_eV": -0.53}], "structure": {"about": "In Å, from the slab's nearest atom, with z along the outward normal.", "cell_ang": [[10.347, 0.0, 0.0], [-5.174, 8.961, 0.0], [0.0, 0.0, 31.0]], "adsorbate": ["C 2.73 -0.72 3.40", "N 1.93 0.33 3.68", "C 1.51 0.69 2.47", "N 2.05 -0.10 1.54", "N 2.84 -1.02 2.12", "H 3.26 -1.28 4.16", "H 0.84 1.51 2.24", "H 1.93 -0.09 0.52"], "nearest_atoms_of_the_slab": ["H 0.00 0.00 0.00", "H 3.05 -1.67 0.00", "H 3.00 1.67 0.02", "N 0.28 0.04 -0.97", "N 2.88 -1.46 -0.98", "N 2.88 1.54 -0.98", "H 0.26 3.07 0.04", "Ti 1.16 -1.45 -2.04", "Ti 1.15 1.54 -2.03", "Ti 3.74 0.04 -2.05", "H 0.30 -2.96 0.04", "H 5.44 0.01 0.04", "N 0.29 3.03 -0.98", "N 0.29 -2.95 -0.98", "N 2.01 0.04 -3.27", "N 5.46 0.04 -0.98", "H 5.43 -2.94 0.03", "H -2.33 1.52 0.03"]}}, "as_the_other_functionals_relaxed_it": {"rev-vdW-DF2": {"lattice_longer_by_percent": 0.1, "distance_from_its_H_to_Ti_ang": 3.02}, "vdW-DF2": {"lattice_longer_by_percent": 2.5, "distance_from_its_H_to_Ti_ang": 3.25}}, "orbital_levels_from_the_vacuum_eV": {"about": "An empty level within 1.2 eV of the vacuum is left out.", "r²SCAN+rVV10": {"free_adsorbate": {"highest_filled": -6.96}}}, "runs_below": "They are those on the slab with its adsorbate, and any that ran out of memory. The references' had like inputs, and are left out with their warnings. The first steps were stopped after six on purpose, which the DFT code can call a failure.", "run_times": ["relaxations with a learned potential, and not DFT (128 atoms): 45 s on one shared H100.", "search for poses with the learned potential PET-MAD-S 1.6.0 and D3 (128 atoms): 1,577 s on 16 vCPUs (AMD EPYC).", "r²SCAN+rVV10 first steps from several poses in the DFT code, 3 runs (128 atoms): 1,250 to 2,352 s each on 8 vCPUs (AMD EPYC).", "r²SCAN+rVV10 relaxation, 4 runs (128 atoms): 96 to 1,715 s each on 8 vCPUs (AMD EPYC, Intel Xeon).", "run in the DFT code that needed more memory, 3 runs: 398 to 1,245 s each on 8 vCPUs (AMD EPYC, Intel Xeon).", "r²SCAN+rVV10 single point, 2 runs (128 atoms): 520 to 744 s each on 16 vCPUs (Intel Xeon).", "r²SCAN+rVV10 single point, 2 runs (128 atoms): 475 to 596 s each on 8 vCPUs (AMD EPYC, Intel Xeon).", "rev-vdW-DF2 relaxation (128 atoms): 283 s on 8 vCPUs (AMD EPYC).", "rev-vdW-DF2 single point (128 atoms): 104 s on 8 vCPUs (AMD EPYC).", "vdW-DF2 relaxation (128 atoms): 570 s on 8 vCPUs (AMD EPYC).", "vdW-DF2 single point (128 atoms): 97 s on 16 vCPUs (Intel Xeon)."]}